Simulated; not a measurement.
{"formula": "Ca3Cu2Zn2As4", "space_group": "P-3m1", "property": "Bader charges", "method": {"name": "r²SCAN, with Bader's analysis of the density", "program": "our DFT code", "known_error": "In our tests on over 100 crystals, our DFT code's and VASP's mean charges of an element differed by 0.01 e in the median, and by about 0.3 e at most, in perchlorates, where our DFT code's match a calculation with all the electrons."}, "notes": ["A Bader charge is not an oxidation state: in a salt it's usually smaller, and in an alloy it also counts how the atoms share the space.", "Our own script averages the atoms' charges, and gives any maximum of the density on a bond between two like atoms of a non-metal or metalloid to those atoms."], "caution": "The crystal's structure or ground state is in some doubt; see the notes after the results.", "structure": {"cell": {"a": 4.155, "c": 14.911}, "sites": [["Ca", "1a", 0, 0, 0], ["Ca", "2c", 0, 0, 0.2661], ["Cu", "2d", "1/3", "2/3", 0.1347], ["Zn", "2d", "1/3", "2/3", 0.5616], ["As", "2d", "1/3", "2/3", 0.3876], ["As", "2d", "1/3", "2/3", 0.8669]], "relaxed_in": "r²SCAN", "starting_structure": "a calculated one from the Open Quantum Materials Database"}, "values": {"mean_charges_e": {"Ca": 1.44, "Cu": -0.14, "Zn": 0.56, "As": -1.29}, "mean_basin_volumes_Å3": {"Ca": 13.7, "Cu": 17.0, "Zn": 15.2, "As": 29.3}}, "ground_state": {"method": "r²SCAN", "program": "our DFT code", "energy_above_hull_meV_per_atom": 0, "magnetic_order": "none"}, "notes_on_the_results": {"notes": ["The remaining notes are on the crystal's structure and ground state.", "In r²SCAN, a gap as narrow as this crystal's is often half the real one, or less."]}, "run_times": {"this_property": ["Our DFT code, r²SCAN single point with Bader charges (11 atoms, 225 k-points): 18 s on 4 vCPUs (AMD EPYC)."]}}